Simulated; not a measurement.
{"material": "amorphous SiO₂/largely crystalline HfO₂ with an oxide layer of 75% Sm and 25% Ti", "family": "dipole layers between amorphous silica and largely crystalline hafnia", "design": {"dopant": "Ti", "codopant": "Sm", "share": 75}, "added_cations_1e14_per_cm2": {"Sm": 5.44, "Ti": 1.81}, "method": "Learned potentials made this structure. NEP89 quenched the two films, and PET-MAD relaxed them, and then, with every mass set to 25 u, melted the middle of the stack at 5000 K, held it at 3200 K for 4.5 ps, cooled it to 1400 K in 9 ps and then to 100 K, and relaxed it. r²SCAN in our DFT code at 500 eV (PAW, Γ point, dipole correction) then relaxed it for up to 12 steps, towards 0.12 eV/Å. Atoms tagged 0 stayed where the potentials put them, and those tagged 2 moved as one body. The undoped stacks' and crystalline oxides' values were calculated beforehand in our DFT code, with the same PAW files. A threshold shift is the vacuum step of a blank, which is the same stack with a layer of HfO₂, less this stack's. The learned potential is poor for open 4f shells, so it melted Y in place of Sm, and only the DFT relaxation tells the two apart. There Sm is trivalent, with its 4f electrons held in the core, so their levels are left out of the gap.", "check_against_measurements": "This method missed its check: for six elements, differences between mean shifts were 0.32 V off, where 0.25 was allowed and predicting no change gives 0.44. That supports a large change's direction, and not its size. The other quantities are unchecked. No measured shift was compared for Sm. Measured with Ti alone, in other stacks: about +0.25 V for 1 nm of its oxide (Maeng et al., Applied Physics Letters 96, 082905, 2010).", "limits": "There is no silicon channel, gate metal or fixed charge, and the layer was put at the interface by hand. The potentials have no explicit long-range electrostatics. PET-MAD's energies favour large dipoles more than r²SCAN's do, so it probably exaggerates differences between layers. The slab's free faces can set its gap. The melt's height is fixed by an assumed volume for each oxide, which the added thickness mostly repeats.", "note": "This is one small glass. Its step scatters from glass to glass by 0.6 to 1.2 V, depending on the layer, so only the mean of many is a prediction. A state's shares are as our DFT code divides it among the atoms, and another division would give other shares.", "caution": "Some of these results are doubtful; see the notes after them.", "zero_of_the_shifts": "The blank only adds HfO₂ to HfO₂, which should shift nothing, yet its vacuum step lies 0.26 ± 0.05 V from that of the stack with no layer, for an unknown cause. So the zero of these shifts is unsure by about that much, and those from the blank were mostly more negative than the measured ones.", "threshold_shift_of_all_cells_V": {"mean": -0.375, "standard_error": 0.073, "cells": 128, "mean_from_the_stack_with_no_layer": -0.11}, "r2SCAN": {"vacuum_step_hafnia_less_silica_eV": -0.932, "slab_gap_eV": 3.641, "highest_filled_state_shares": {"O": 0.95, "Si": 0.0, "Hf": 0.05, "Sm": 0.0, "Ti": 0.0}, "lowest_empty_state_shares": {"O": 0.2, "Si": 0.01, "Hf": 0.01, "Sm": 0.01, "Ti": 0.78}, "threshold_shift_V": -0.676, "largest_force_left_eV_per_angstrom": 0.6, "dopants": {"Sm": {"effective_coordination_number": 4.99, "oxygen_bond_angstrom": 2.308, "share_of_its_oxygens_on_Si": 0.36, "share_of_its_oxygens_on_Hf": 0.68}, "Ti": {"effective_coordination_number": 4.4, "oxygen_bond_angstrom": 1.869, "share_of_its_oxygens_on_Si": 0.33, "share_of_its_oxygens_on_Hf": 0.56}}, "Si_O_Si_bridges": 42, "oxygens_on_one_Si": 12, "O_O_bonds": 0}, "structure_from_the_learned_potentials": {"cell_angstrom": [10.5, 10.5, 29.0], "elements": "O O O Si O Si O Si O O O Si Si O Si O Si O O Si O O O Si Si O O O Si Si O Si O Si O Si O Si O Si O O Si O Si O O O O Si O O O O O O O O O O Si O Si O Si O O O O O Si O Hf Hf O Hf O O O O O O Hf O Hf Hf O Hf O Hf O O O O O Hf Hf Hf O O Hf O Hf O O O O Hf Hf O O O Hf O O O Hf O O Hf O O O Hf O O O O O O Hf O Hf O O O Hf O O Hf O O Hf O Sm O O O O Sm Sm O O Sm Sm Sm O O O Ti Ti O O O O", "tags": "111010011010001111101001000000111001010101100100101101010011110010001110222112122122121111221112111212121121212122121122212221212111212212121221111111111111111111111", "positions_angstrom": [[2.6, 5.981, 9.859], [5.828, 4.046, 14.26], [4.735, 0.106, 9.81], [3.048, 6.274, 8.369], [5.699, 5.75, 9.712], [3.704, 4.766, 5.904], [3.866, 1.414, 7.414], [3.488, 9.812, 10.613], [0.823, 7.502, 10.968], [5.513, 8.206, 5.289], [7.197, 6.521, 11.669], [8.765, 9.824, 6.222], [5.03, 0.634, 8.231], [2.208, 0.648, 5.465], [2.355, 6.966, 11.116], [3.145, 3.587, 15.772], [5.658, 7.182, 8.922], [8.823, 8.525, 11.39], [8.337, 1.473, 9.768], [8.962, 6.721, 6.413], [3.8, 3.634, 12.578], [8.94, 5.704, 7.693], [10.147, 10.12, 5.377], [2.338, 4.225, 12.234], [7.987, 1.631, 8.208], [7.657, 6.452, 5.442], [0.04, 3.918, 8.85], [5.44, 9.821, 7.34], [5.764, 9.775, 5.732], [8.961, 4.293, 8.489], [3.437, 8.247, 11.206], [4.982, 6.847, 17.899], [1.01, 1.537, 9.229], [3.611, 1.467, 5.814], [2.461, 5.691, 5.301], [7.226, 8.137, 11.34], [8.666, 0.412, 7.412], [1.835, 10.472, 13.006], [1.766, 6.825, 7.548], [1.027, 10.436, 8.967], [6.324, 6.992, 7.486], [8.09, 4.606, 9.847], [5.372, 3.404, 12.875], [6.371, 1.542, 8.281], [6.106, 6.777, 5.881], [0.616, 9.58, 12.4], [8.414, 3.063, 7.559], [5.112, 5.533, 5.478], [2.399, 9.795, 9.474], [1.471, 6.856, 5.939], [6.519, 8.225, 9.836], [10.357, 9.751, 9.839], [4.819, 0.511, 5.137], [6.849, 9.856, 15.476], [8.879, 8.308, 6.818], [6.3, 3.968, 11.618], [3.632, 4.993, 7.524], [3.628, 3.132, 5.491], [1.189, 3.8, 13.295], [10.113, 2.752, 11.255], [10.396, 8.812, 11.156], [6.541, 9.344, 12.202], [1.202, 9.896, 5.884], [1.726, 8.403, 5.404], [6.851, 5.205, 10.729], [1.096, 9.805, 7.488], [4.09, 7.516, 8.567], [7.354, 10.024, 5.405], [2.733, 9.898, 14.216], [5.641, 1.768, 12.79], [0.663, 2.943, 10.006], [10.402, 6.494, 5.671], [4.126, 9.372, 23.429], [9.382, 9.367, 23.441], [5.272, 0.619, 23.863], [2.884, 9.402, 19.674], [4.372, 4.314, 20.121], [0.346, 2.367, 22.044], [4.274, 0.028, 16.293], [5.598, 5.871, 22.044], [5.268, 4.122, 23.858], [1.739, 9.012, 18.021], [4.122, 5.869, 23.428], [8.128, 2.367, 21.858], [5.855, 0.422, 17.43], [1.463, 0.619, 22.326], [7.241, 4.148, 20.093], [0.266, 7.496, 18.524], [0.519, 4.367, 16.353], [7.916, 6.037, 19.621], [0.349, 9.369, 22.046], [8.123, 5.871, 21.857], [1.71, 0.547, 20.212], [7.751, 3.791, 16.495], [9.419, 0.244, 19.414], [1.458, 7.618, 22.322], [2.292, 5.313, 16.418], [1.029, 2.317, 19.389], [4.965, 7.805, 16.598], [2.832, 0.624, 23.802], [9.762, 0.229, 17.419], [0.025, 7.614, 23.856], [2.926, 5.636, 19.77], [5.268, 7.62, 23.859], [9.283, 5.924, 18.034], [6.922, 0.649, 20.252], [8.086, 0.62, 23.819], [7.885, 2.309, 19.445], [4.123, 2.369, 23.431], [4.336, 0.157, 19.113], [2.871, 5.866, 21.839], [6.913, 9.329, 18.141], [1.459, 4.117, 22.324], [2.877, 9.38, 21.841], [1.624, 6.014, 18.198], [5.603, 9.372, 22.049], [4.3, 2.388, 19.795], [9.758, 1.014, 15.579], [2.828, 4.12, 23.797], [9.38, 2.365, 23.441], [0.343, 5.866, 22.041], [9.334, 7.694, 19.878], [8.083, 7.62, 23.814], [6.714, 4.12, 22.34], [0.025, 4.116, 23.858], [0.891, 1.394, 17.554], [2.876, 2.367, 21.84], [8.478, 1.573, 13.218], [2.829, 7.621, 23.791], [2.227, 6.929, 15.436], [8.008, 9.352, 19.824], [1.058, 1.315, 13.522], [9.377, 5.865, 23.44], [2.854, 2.687, 18.606], [8.082, 4.118, 23.814], [8.132, 9.377, 21.858], [8.081, 2.062, 15.319], [0.029, 0.616, 23.861], [1.667, 7.6, 20.208], [6.718, 0.62, 22.343], [6.86, 7.618, 20.296], [5.602, 2.369, 22.05], [6.713, 7.62, 22.341], [1.948, 3.584, 10.759], [5.222, 0.126, 14.296], [3.002, 0.253, 11.853], [4.133, 5.453, 17.555], [9.452, 3.461, 14.569], [9.673, 2.974, 19.13], [7.288, 0.933, 11.521], [5.355, 3.755, 16.337], [6.545, 6.365, 18.04], [8.566, 6.354, 15.432], [2.931, 8.802, 16.136], [1.255, 2.429, 15.594], [7.456, 8.016, 16.408], [2.469, 5.876, 12.303], [9.601, 8.72, 17.25], [7.97, 1.286, 17.46], [10.142, 2.563, 13.043], [9.163, 4.964, 16.267], [5.783, 2.359, 18.395], [6.038, 1.76, 15.679], [4.111, 7.451, 19.164], [1.524, 4.178, 20.253]]}, "structure_after_r2SCAN": {"cell_angstrom": [10.5, 10.5, 29.0], "elements": "O O O Si O Si O Si O O O Si Si O Si O Si O O Si O O O Si Si O O O Si Si O Si O Si O Si O Si O Si O O Si O Si O O O O Si O O O O O O O O O O Si O Si O Si O O O O O Si O Hf Hf O Hf O O O O O O Hf O Hf Hf O Hf O Hf O O O O O Hf Hf Hf O O Hf O Hf O O O O Hf Hf O O O Hf O O O Hf O O Hf O O O Hf O O O O O O Hf O Hf O O O Hf O O Hf O O Hf O Sm O O O O Sm Sm O O Sm Sm Sm O O O Ti Ti O O O O", "tags": "111010011010001111101001000000111001010101100100101101010011110010001110222112122122121111221112111212121121212122121122212221212111212212121221111111111111111111111", "positions_angstrom": [[2.599, 5.905, 9.828], [5.96, 3.954, 14.298], [4.705, 0.038, 9.762], [3.048, 6.274, 8.369], [5.693, 5.729, 9.725], [3.704, 4.766, 5.904], [3.866, 1.414, 7.414], [3.531, 9.72, 10.608], [0.852, 7.454, 10.908], [5.513, 8.206, 5.289], [7.214, 6.477, 11.675], [8.765, 9.824, 6.222], [5.03, 0.634, 8.231], [2.208, 0.648, 5.465], [2.375, 6.904, 11.069], [3.687, 2.826, 15.706], [5.66, 7.154, 8.924], [8.863, 8.449, 11.382], [8.434, 1.527, 9.716], [8.962, 6.721, 6.413], [3.876, 3.6, 12.582], [8.94, 5.704, 7.693], [10.147, 10.12, 5.377], [2.431, 4.188, 12.173], [7.987, 1.631, 8.208], [7.657, 6.452, 5.442], [0.04, 3.918, 8.85], [5.44, 9.821, 7.34], [5.764, 9.775, 5.732], [8.961, 4.293, 8.489], [3.498, 8.132, 11.125], [5.306, 6.126, 17.888], [0.995, 1.537, 9.186], [3.611, 1.467, 5.814], [2.461, 5.691, 5.301], [7.269, 8.073, 11.313], [8.666, 0.412, 7.412], [1.927, 10.277, 13.012], [1.766, 6.825, 7.548], [0.989, 10.439, 8.965], [6.324, 6.992, 7.486], [8.089, 4.597, 9.843], [5.45, 3.328, 12.916], [6.371, 1.542, 8.281], [6.106, 6.777, 5.881], [0.669, 9.565, 12.289], [8.414, 3.063, 7.559], [5.112, 5.533, 5.478], [2.298, 9.817, 9.638], [1.471, 6.856, 5.939], [6.557, 8.183, 9.822], [10.29, 9.713, 9.774], [4.819, 0.511, 5.137], [7.036, 9.186, 15.427], [8.879, 8.308, 6.818], [6.337, 3.936, 11.636], [3.632, 4.993, 7.524], [3.628, 3.132, 5.491], [1.252, 3.806, 13.221], [10.183, 2.608, 11.303], [10.418, 8.763, 11.08], [6.576, 9.256, 12.188], [1.202, 9.896, 5.884], [1.726, 8.403, 5.404], [6.854, 5.167, 10.734], [1.096, 9.805, 7.488], [4.09, 7.516, 8.567], [7.354, 10.024, 5.405], [2.529, 9.597, 14.342], [5.75, 1.716, 12.786], [0.646, 2.916, 10.015], [10.402, 6.494, 5.671], [4.494, 8.504, 23.342], [9.75, 8.499, 23.354], [5.64, -0.249, 23.776], [3.252, 8.528, 19.596], [4.67, 3.41, 19.951], [0.714, 1.499, 21.957], [4.496, -0.507, 16.082], [5.966, 5.003, 21.957], [5.636, 3.254, 23.771], [2.104, 8.139, 17.955], [4.49, 5.0, 23.341], [8.496, 1.499, 21.771], [6.195, -0.399, 17.216], [1.831, -0.249, 22.239], [7.564, 3.307, 20.003], [0.613, 6.65, 18.476], [1.006, 3.358, 16.362], [8.266, 5.188, 19.55], [0.717, 8.5, 21.959], [8.491, 5.002, 21.77], [2.11, -0.299, 20.156], [8.222, 2.992, 16.693], [9.773, -0.734, 19.333], [1.826, 6.75, 22.235], [2.676, 4.493, 16.305], [1.31, 1.438, 19.377], [5.264, 7.146, 16.632], [3.2, -0.244, 23.714], [10.028, -0.673, 17.35], [0.393, 6.745, 23.769], [3.262, 4.792, 19.661], [5.636, 6.751, 23.772], [9.721, 5.014, 18.093], [7.262, -0.206, 20.168], [8.454, -0.249, 23.732], [8.145, 1.469, 19.338], [4.491, 1.5, 23.344], [4.663, -0.74, 18.93], [3.239, 4.997, 21.752], [7.283, 8.516, 18.01], [1.827, 3.249, 22.236], [3.245, 8.512, 21.754], [1.977, 5.199, 18.086], [5.971, 8.504, 21.962], [4.536, 1.492, 19.642], [10.183, 0.274, 15.557], [3.196, 3.252, 23.71], [9.748, 1.496, 23.354], [0.711, 4.998, 21.954], [9.635, 6.851, 19.792], [8.451, 6.751, 23.727], [7.082, 3.251, 22.253], [0.393, 3.248, 23.771], [1.203, 0.327, 17.662], [3.244, 1.498, 21.753], [8.773, 1.166, 13.288], [3.197, 6.753, 23.704], [2.6, 6.106, 15.302], [8.291, 8.489, 19.744], [1.397, 1.233, 13.494], [9.745, 4.997, 23.353], [3.105, 1.778, 18.405], [8.45, 3.25, 23.727], [8.5, 8.508, 21.771], [8.547, 1.37, 15.335], [0.397, -0.252, 23.774], [1.99, 6.739, 20.129], [7.086, -0.248, 22.256], [7.175, 6.745, 20.196], [5.97, 1.501, 21.963], [7.081, 6.752, 22.254], [1.992, 3.534, 10.719], [5.485, -0.231, 14.093], [3.246, -0.002, 12.018], [4.433, 4.754, 17.526], [9.693, 2.952, 14.668], [9.973, 2.047, 19.06], [7.529, 0.936, 11.566], [5.888, 3.221, 16.382], [6.862, 5.545, 17.914], [9.095, 5.504, 15.488], [3.186, 8.077, 15.983], [2.05, 1.3, 15.838], [7.758, 7.202, 16.218], [2.534, 5.835, 12.257], [9.974, 7.827, 17.114], [8.277, 0.432, 17.388], [10.489, 2.46, 13.13], [9.664, 4.121, 16.355], [6.098, 1.492, 18.309], [6.495, 1.192, 15.523], [4.477, 6.649, 19.206], [1.876, 3.308, 20.154]]}, "notes_on_the_results": {"known_limit": "Where our DFT code holds a lanthanide's 4f shell in the core, it uses pslibrary's PAW files with an added f projector. That projector was set by agreement with VASP, so a repeat in VASP isn't wholly independent. "}, "run_times": ["melt and quench of 2 cells with the learned potential PET-MAD, 64 runs (165 atoms): 2,816 to 5,030 s each on 4 vCPUs (AMD EPYC, Intel Xeon).", "r²SCAN relaxation in our DFT code, 128 runs (165 atoms): 167 to 1,316 s each on 16 vCPUs (AMD EPYC, Intel Xeon).", "HSE06 single point in our DFT code, 4 runs (165 atoms): 504 to 948 s each on 16 vCPUs (AMD EPYC, Intel Xeon)."]}